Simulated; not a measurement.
{"series": "Permittivity and gap: perovskite AZrO₃, as a (001) film at −3% biaxial strain", "what_changes": "A", "about": "These values are gathered from the members' own records, and the series may have further members that aren't given here. A pair of members is compared in the methods that have both. The methods disagree on it if two put it in opposite orders, each by more than any stated margin, and it's otherwise too close to tell if one is within that margin. Signs are counted likewise. A percentage is null where the mean size is within the margin. Agreement between methods doesn't show that they're right.", "quantities": [{"quantity": "1000 over the static permittivity normal to the film", "methods_and_checks": ["DFT in VASP at 0 K, in small ordered cells, from structures that the learned potential PET-MAD proposed. Each functional has its own relaxations. A ferroelectric cell's permittivity is that of one frozen domain. So a dopant or strain that makes it more polar can lower it here, and yet raise it at room temperature, by bringing the Curie point nearer. No such permittivity has a check against measurements. Of the checks against measurements that bear on such cells, r²SCAN+rVV10 passed 2 and missed 1, as the members' records say."], "members": [{"member": "Ba", "r²SCAN+rVV10": 14.9, "PBEsol": 12.5, "LDA": 15.5}, {"member": "Ca", "r²SCAN+rVV10": 24.2, "PBEsol": 21.5, "LDA": 24.5}, {"member": "Sr", "r²SCAN+rVV10": 18.3, "PBEsol": 17.3, "LDA": 20.2}], "agreement": {"margin": 0.4, "all methods": {"on_each_member's_sign": {"agree": 3, "disagree": 0}, "on_each_pair's_order": {"agree": 3, "disagree": 0}}, "PBEsol against r²SCAN+rVV10": {"on_each_member's_sign": {"agree": 3, "disagree": 0}, "on_each_pair's_order": {"agree": 3, "disagree": 0}, "mean_difference": -2.03, "mean_absolute_difference_as_percent_of_the_mean_size": 10.6, "mean_absolute_difference_in_changes_between_members_as_percent_of_their_mean_size": 18.3}, "LDA against r²SCAN+rVV10": {"on_each_member's_sign": {"agree": 3, "disagree": 0}, "on_each_pair's_order": {"agree": 3, "disagree": 0}, "mean_difference": 0.933, "mean_absolute_difference_as_percent_of_the_mean_size": 4.9, "mean_absolute_difference_in_changes_between_members_as_percent_of_their_mean_size": 17.2}}}, {"quantity": "1000 over the mean static permittivity", "methods_and_checks": ["DFT in VASP at 0 K, in small ordered cells, from structures that the learned potential PET-MAD proposed. Each functional has its own relaxations. A ferroelectric cell's permittivity is that of one frozen domain. So a dopant or strain that makes it more polar can lower it here, and yet raise it at room temperature, by bringing the Curie point nearer. No such permittivity has a check against measurements. Of the checks against measurements that bear on such cells, r²SCAN+rVV10 passed 2 and missed 1, as the members' records say."], "members": [{"member": "Ba", "r²SCAN+rVV10": 24.3, "PBEsol": 21.3, "LDA": 24.7}, {"member": "Ca", "r²SCAN+rVV10": 28.7, "PBEsol": 25.3, "LDA": 26.4}, {"member": "Sr", "r²SCAN+rVV10": 27.0, "PBEsol": 26.2, "LDA": 29.5}], "agreement": {"margin": 0.4, "all methods": {"on_each_member's_sign": {"agree": 3, "disagree": 0}, "on_each_pair's_order": {"agree": 2, "disagree": 1}}, "PBEsol against r²SCAN+rVV10": {"on_each_member's_sign": {"agree": 3, "disagree": 0}, "on_each_pair's_order": {"agree": 2, "disagree": 1}, "mean_difference": -2.4, "mean_absolute_difference_as_percent_of_the_mean_size": 9.0, "mean_absolute_difference_in_changes_between_members_as_percent_of_their_mean_size": 59.1}, "LDA against r²SCAN+rVV10": {"on_each_member's_sign": {"agree": 3, "disagree": 0}, "on_each_pair's_order": {"agree": 2, "disagree": 1}, "mean_difference": 0.2, "mean_absolute_difference_as_percent_of_the_mean_size": 6.5, "mean_absolute_difference_in_changes_between_members_as_percent_of_their_mean_size": 109.1}}}, {"quantity": "the permittivity between fields of ±1 MV/cm normal to the film", "methods_and_checks": ["DFT in VASP at 0 K, in small ordered cells, from structures that the learned potential PET-MAD proposed. Each functional has its own relaxations. For such cells it has no check against measurements."], "members": [{"member": "Ba", "r²SCAN+rVV10": 66.9, "PBEsol": 75.3, "LDA": 64.1}, {"member": "Ca", "r²SCAN+rVV10": 40.6, "PBEsol": 47.0, "LDA": 40.4}, {"member": "Sr", "r²SCAN+rVV10": 54.3, "PBEsol": 58.5, "LDA": 48.3}], "agreement": {"margin": 1.9, "all methods": {"on_each_member's_sign": {"agree": 3, "disagree": 0}, "on_each_pair's_order": {"agree": 3, "disagree": 0}}, "PBEsol against r²SCAN+rVV10": {"on_each_member's_sign": {"agree": 3, "disagree": 0}, "on_each_pair's_order": {"agree": 3, "disagree": 0}, "mean_difference": 6.33, "mean_absolute_difference_as_percent_of_the_mean_size": 11.7, "mean_absolute_difference_in_changes_between_members_as_percent_of_their_mean_size": 16.0}, "LDA against r²SCAN+rVV10": {"on_each_member's_sign": {"agree": 3, "disagree": 0}, "on_each_pair's_order": {"agree": 3, "disagree": 0}, "mean_difference": -3.0, "mean_absolute_difference_as_percent_of_the_mean_size": 5.6, "mean_absolute_difference_in_changes_between_members_as_percent_of_their_mean_size": 22.1}}}, {"quantity": "the gap, in eV", "methods_and_checks": ["DFT in VASP at 0 K, in small ordered cells, from structures that the learned potential PET-MAD proposed. Each functional has its own relaxations, but for the hybrids and any G₀W₀, which are on the r²SCAN+rVV10 structures. Of the checks against measurements that bear on such cells, HSE06 passed 1 and missed none, as the members' records say."], "members": [{"member": "Ba", "r²SCAN+rVV10": 3.85, "PBEsol": 3.33, "LDA": 3.36, "HSE06": 4.89, "dielectric-dependent hybrid": 5.19}, {"member": "Ca", "r²SCAN+rVV10": 4.55, "PBEsol": 3.98, "LDA": 3.99, "HSE06": 5.67, "dielectric-dependent hybrid": 6.07}, {"member": "Sr", "r²SCAN+rVV10": 4.38, "PBEsol": 3.81, "LDA": 3.82, "HSE06": 5.44, "dielectric-dependent hybrid": 5.87}], "agreement": {"margin": 0.02, "all methods": {"on_each_member's_sign": {"agree": 3, "disagree": 0}, "on_each_pair's_order": {"agree": 3, "disagree": 0}}, "PBEsol against r²SCAN+rVV10": {"on_each_member's_sign": {"agree": 3, "disagree": 0}, "on_each_pair's_order": {"agree": 3, "disagree": 0}, "mean_difference": -0.553, "mean_absolute_difference_as_percent_of_the_mean_size": 13.0, "mean_absolute_difference_in_changes_between_members_as_percent_of_their_mean_size": 7.1}, "LDA against r²SCAN+rVV10": {"on_each_member's_sign": {"agree": 3, "disagree": 0}, "on_each_pair's_order": {"agree": 3, "disagree": 0}, "mean_difference": -0.537, "mean_absolute_difference_as_percent_of_the_mean_size": 12.6, "mean_absolute_difference_in_changes_between_members_as_percent_of_their_mean_size": 10.0}, "HSE06 against r²SCAN+rVV10": {"on_each_member's_sign": {"agree": 3, "disagree": 0}, "on_each_pair's_order": {"agree": 3, "disagree": 0}, "mean_difference": 1.07, "mean_absolute_difference_as_percent_of_the_mean_size": 25.2, "mean_absolute_difference_in_changes_between_members_as_percent_of_their_mean_size": 11.4}, "dielectric-dependent hybrid against r²SCAN+rVV10": {"on_each_member's_sign": {"agree": 3, "disagree": 0}, "on_each_pair's_order": {"agree": 3, "disagree": 0}, "mean_difference": 1.45, "mean_absolute_difference_as_percent_of_the_mean_size": 34.0, "mean_absolute_difference_in_changes_between_members_as_percent_of_their_mean_size": 25.7}}}]}